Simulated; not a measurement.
{"series": "Capture at the (-1/-2) level of v_In in crystalline InGaZnO₄, with Ga and Zn ordered in rows, alone and with a neighbouring defect", "what_changes": "the neighbour", "about": "These values are gathered from the members' own records, and the series may have further members that aren't given here. A pair of members is compared in the methods that have both. The methods disagree on it if two put it in opposite orders, each by more than any stated margin, and it's otherwise too close to tell if one is within that margin. Signs are counted likewise. A percentage is null where the mean size is within the margin. Agreement between methods doesn't show that they're right.", "quantities": [{"quantity": "the level above the valence band, in eV", "methods_and_checks": ["DFT, in supercells of 120 to 224 sites, with the screened hybrid HSE06, r²SCAN with 1/ε∞ of exact exchange (DD-r²SCAN), the middle-range hybrid HISS and plain r²SCAN. Each has its own band edges and its own curves, along the line between the two charges' minima. A small v is a vacancy. HSE06's levels passed their lab check, missing 55 measured ones, mostly in Si, Ge and GaN, by 0.13 eV on average (10% of the gap), while HISS's and r²SCAN's failed it. HSE06's differences within a host missed by 0.14 eV, nearly their own mean size, its only three in oxides were about 0.4 eV too shallow, and no gate oxide or silicon nitride was checked."], "members": [{"member": "v_In", "note": "It lies on site 2 of In's 2 kinds (6 O at a mean 2.19 Å in the crystal). -1 is never the stable charge. Its own record has further notes.", "HSE06": 1.29, "DD-r²SCAN": 1.98, "HISS": 1.88}, {"member": "v_In–H_i", "note": "It lies on site 2 of In's 2 kinds (6 O at a mean 2.19 Å in the crystal).", "HSE06": 1.27, "DD-r²SCAN": 1.95, "HISS": 1.85, "r²SCAN": 0.46}, {"member": "Mg_Zn–v_In", "note": "It lies on site 2 of In's 2 kinds (6 O at a mean 2.19 Å in the crystal). Its own record has further notes. The search for starts, in HSE06 or r²SCAN, met a state well under its own lowest Mg_Zn–v_In(-1), at this charge or another, in which the host had rearranged further or another defect had formed. That state wasn't taken as a start. The search for starts, in HSE06 or r²SCAN, met a state well under its own lowest Mg_Zn–v_In(-2), at this charge or another, in which the host had rearranged further or another defect had formed. That state wasn't taken as a start.", "HSE06": 1.27, "DD-r²SCAN": 2.0, "HISS": 1.85}, {"member": "Al_Ga–v_In", "note": "It lies on site 2 of In's 2 kinds (6 O at a mean 2.19 Å in the crystal). -1 is never the stable charge. Its own record has further notes.", "HSE06": 1.32, "DD-r²SCAN": 2.0, "HISS": 1.9}, {"member": "Al_Zn–v_In", "note": "It lies on site 2 of In's 2 kinds (6 O at a mean 2.19 Å in the crystal).", "HSE06": 1.28, "DD-r²SCAN": 1.97, "HISS": 1.87, "r²SCAN": 0.46}, {"member": "Si_Ga–v_In", "note": "It lies on site 2 of In's 2 kinds (6 O at a mean 2.19 Å in the crystal).", "HSE06": 1.24, "DD-r²SCAN": 1.93, "HISS": 1.83, "r²SCAN": 0.46}, {"member": "Ga_Zn–v_In", "note": "It lies on site 2 of In's 2 kinds (6 O at a mean 2.19 Å in the crystal).", "HSE06": 1.28, "DD-r²SCAN": 1.96, "HISS": 1.87}, {"member": "Sn_Ga–v_In", "note": "It lies on site 2 of In's 2 kinds (6 O at a mean 2.19 Å in the crystal). Its own record has further notes. The search for starts, in HSE06 or r²SCAN, met a state well under its own lowest Sn_Ga–v_In(-1), at this charge or another, in which the host had rearranged further or another defect had formed. That state wasn't taken as a start. The search for starts, in HSE06 or r²SCAN, met a state well under its own lowest Sn_Ga–v_In(-2), at this charge or another, in which the host had rearranged further or another defect had formed. That state wasn't taken as a start.", "HSE06": 1.22, "DD-r²SCAN": 1.9, "HISS": 1.81, "r²SCAN": 0.46}, {"member": "Sn_In–v_In", "note": "It lies on site 1 of In's 2 kinds (6 O at a mean 2.19 Å in the crystal) and site 2 of In's 2 kinds (6 O at a mean 2.19 Å in the crystal).", "HSE06": 1.25, "DD-r²SCAN": 1.93, "HISS": 1.84}, {"member": "Hf_In–v_In", "note": "It lies on site 1 of In's 2 kinds (6 O at a mean 2.19 Å in the crystal) and site 2 of In's 2 kinds (6 O at a mean 2.19 Å in the crystal).", "HSE06": 1.25, "DD-r²SCAN": 1.93, "HISS": 1.84}]}, {"quantity": "the mean of the two charges' relaxation energies, in eV", "methods_and_checks": ["DFT, in supercells of 120 to 224 sites, with the screened hybrid HSE06, r²SCAN with 1/ε∞ of exact exchange (DD-r²SCAN), the middle-range hybrid HISS and plain r²SCAN. Each has its own band edges and its own curves, along the line between the two charges' minima. A small v is a vacancy. These missed their lab check: 20 in HSE06, mostly in GaN, were too large by 0.17 eV on average (53% of their mean), as an offset and not a factor, though changes within a host were good to 28%."], "members": [{"member": "v_In", "note": "It lies on site 2 of In's 2 kinds (6 O at a mean 2.19 Å in the crystal). -1 is never the stable charge. Its own record has further notes. HSE06's and r²SCAN's rest on an extended curve.", "HSE06": 1.11, "DD-r²SCAN": 1.24, "HISS": 1.32, "r²SCAN": 0.36}, {"member": "v_In–H_i", "note": "It lies on site 2 of In's 2 kinds (6 O at a mean 2.19 Å in the crystal). HSE06's and r²SCAN's rest on an extended curve.", "HSE06": 1.12, "DD-r²SCAN": 1.23, "HISS": 1.32, "r²SCAN": 0.49}, {"member": "Mg_Zn–v_In", "note": "It lies on site 2 of In's 2 kinds (6 O at a mean 2.19 Å in the crystal). Its own record has further notes. HSE06's and r²SCAN's rest on an extended curve.", "HSE06": 1.11, "DD-r²SCAN": 1.24, "HISS": 1.32}, {"member": "Al_Ga–v_In", "note": "It lies on site 2 of In's 2 kinds (6 O at a mean 2.19 Å in the crystal). -1 is never the stable charge. Its own record has further notes. r²SCAN's rests on an extended curve.", "HSE06": 1.08, "DD-r²SCAN": 1.24, "HISS": 1.33, "r²SCAN": 0.36}, {"member": "Al_Zn–v_In", "note": "It lies on site 2 of In's 2 kinds (6 O at a mean 2.19 Å in the crystal). HSE06's and r²SCAN's rest on an extended curve.", "HSE06": 1.13, "DD-r²SCAN": 1.24, "HISS": 1.33}, {"member": "Si_Ga–v_In", "note": "It lies on site 2 of In's 2 kinds (6 O at a mean 2.19 Å in the crystal). HSE06's and r²SCAN's rest on an extended curve.", "HSE06": 1.14, "DD-r²SCAN": 1.26, "HISS": 1.35, "r²SCAN": 0.38}, {"member": "Ga_Zn–v_In", "note": "It lies on site 2 of In's 2 kinds (6 O at a mean 2.19 Å in the crystal). HSE06's and r²SCAN's rest on an extended curve.", "HSE06": 1.13, "DD-r²SCAN": 1.24, "HISS": 1.33}, {"member": "Sn_Ga–v_In", "note": "It lies on site 2 of In's 2 kinds (6 O at a mean 2.19 Å in the crystal). Its own record has further notes. HSE06's rests on an extended curve.", "HSE06": 1.12, "DD-r²SCAN": 1.23, "HISS": 1.32, "r²SCAN": 0.38}, {"member": "Sn_In–v_In", "note": "It lies on site 1 of In's 2 kinds (6 O at a mean 2.19 Å in the crystal) and site 2 of In's 2 kinds (6 O at a mean 2.19 Å in the crystal). HSE06's and r²SCAN's rest on an extended curve.", "HSE06": 1.12, "DD-r²SCAN": 1.24, "HISS": 1.33, "r²SCAN": 0.46}, {"member": "Hf_In–v_In", "note": "It lies on site 1 of In's 2 kinds (6 O at a mean 2.19 Å in the crystal) and site 2 of In's 2 kinds (6 O at a mean 2.19 Å in the crystal). HSE06's and r²SCAN's rest on an extended curve.", "HSE06": 1.12, "DD-r²SCAN": 1.24, "HISS": 1.32}]}, {"quantity": "the classical barrier to capturing an electron, in eV, where the level is in the gap and the curves give one under 2.5", "methods_and_checks": ["DFT, in supercells of 120 to 224 sites, with the screened hybrid HSE06, r²SCAN with 1/ε∞ of exact exchange (DD-r²SCAN), the middle-range hybrid HISS and plain r²SCAN. Each has its own band edges and its own curves, along the line between the two charges' minima. A small v is a vacancy. These missed their lab check: half of 16 in HSE06 were 0.12 to 2.3 eV where the measured activation energy is under 0.09, so a high one doesn't show that the real capture is slow."], "members": [{"member": "v_In", "note": "It lies on site 2 of In's 2 kinds (6 O at a mean 2.19 Å in the crystal). -1 is never the stable charge. Its own record has further notes. HSE06's, DD-r²SCAN's and r²SCAN's rest on an extended curve.", "HSE06": 0.05}, {"member": "v_In–H_i", "note": "It lies on site 2 of In's 2 kinds (6 O at a mean 2.19 Å in the crystal).", "HSE06": 0.06}, {"member": "Mg_Zn–v_In", "note": "It lies on site 2 of In's 2 kinds (6 O at a mean 2.19 Å in the crystal). Its own record has further notes. HSE06's, DD-r²SCAN's and r²SCAN's rest on an extended curve.", "HSE06": 0.05}, {"member": "Al_Ga–v_In", "note": "It lies on site 2 of In's 2 kinds (6 O at a mean 2.19 Å in the crystal). -1 is never the stable charge. Its own record has further notes. HSE06's, DD-r²SCAN's and r²SCAN's rest on an extended curve.", "HSE06": 0.04}, {"member": "Al_Zn–v_In", "note": "It lies on site 2 of In's 2 kinds (6 O at a mean 2.19 Å in the crystal).", "HSE06": 0.05}, {"member": "Si_Ga–v_In", "note": "It lies on site 2 of In's 2 kinds (6 O at a mean 2.19 Å in the crystal).", "HSE06": 0.05}, {"member": "Ga_Zn–v_In", "note": "It lies on site 2 of In's 2 kinds (6 O at a mean 2.19 Å in the crystal).", "HSE06": 0.05}, {"member": "Sn_Ga–v_In", "note": "It lies on site 2 of In's 2 kinds (6 O at a mean 2.19 Å in the crystal). Its own record has further notes.", "HSE06": 0.07}, {"member": "Sn_In–v_In", "note": "It lies on site 1 of In's 2 kinds (6 O at a mean 2.19 Å in the crystal) and site 2 of In's 2 kinds (6 O at a mean 2.19 Å in the crystal).", "HSE06": 0.06}, {"member": "Hf_In–v_In", "note": "It lies on site 1 of In's 2 kinds (6 O at a mean 2.19 Å in the crystal) and site 2 of In's 2 kinds (6 O at a mean 2.19 Å in the crystal).", "HSE06": 0.06}]}, {"quantity": "the classical barrier to capturing a hole, in eV, where the level is in the gap and the curves give one under 2.5", "methods_and_checks": ["DFT, in supercells of 120 to 224 sites, with the screened hybrid HSE06, r²SCAN with 1/ε∞ of exact exchange (DD-r²SCAN), the middle-range hybrid HISS and plain r²SCAN. Each has its own band edges and its own curves, along the line between the two charges' minima. A small v is a vacancy. These missed their lab check: half of 16 in HSE06 were 0.12 to 2.3 eV where the measured activation energy is under 0.09, so a high one doesn't show that the real capture is slow."], "members": [{"member": "v_In", "note": "It lies on site 2 of In's 2 kinds (6 O at a mean 2.19 Å in the crystal). -1 is never the stable charge. Its own record has further notes. HSE06's, DD-r²SCAN's, HISS's and r²SCAN's rest on an extended curve.", "HSE06": 0.02, "HISS": 0.09, "r²SCAN": 0.01}, {"member": "v_In–H_i", "note": "It lies on site 2 of In's 2 kinds (6 O at a mean 2.19 Å in the crystal). HSE06's, DD-r²SCAN's, HISS's and r²SCAN's rest on an extended curve.", "HSE06": 0.02, "HISS": 0.08, "r²SCAN": 0.0}, {"member": "Mg_Zn–v_In", "note": "It lies on site 2 of In's 2 kinds (6 O at a mean 2.19 Å in the crystal). Its own record has further notes. HSE06's, DD-r²SCAN's, HISS's and r²SCAN's rest on an extended curve.", "HSE06": 0.02, "HISS": 0.08, "r²SCAN": 0.0}, {"member": "Al_Ga–v_In", "note": "It lies on site 2 of In's 2 kinds (6 O at a mean 2.19 Å in the crystal). -1 is never the stable charge. Its own record has further notes. HSE06's, DD-r²SCAN's, HISS's and r²SCAN's rest on an extended curve.", "HSE06": 0.02, "HISS": 0.09, "r²SCAN": 0.01}, {"member": "Al_Zn–v_In", "note": "It lies on site 2 of In's 2 kinds (6 O at a mean 2.19 Å in the crystal). HSE06's, DD-r²SCAN's, HISS's and r²SCAN's rest on an extended curve.", "HSE06": 0.02, "HISS": 0.08, "r²SCAN": 0.0}, {"member": "Si_Ga–v_In", "note": "It lies on site 2 of In's 2 kinds (6 O at a mean 2.19 Å in the crystal). HSE06's, DD-r²SCAN's, HISS's and r²SCAN's rest on an extended curve.", "HSE06": 0.01, "HISS": 0.06, "r²SCAN": 0.01}, {"member": "Ga_Zn–v_In", "note": "It lies on site 2 of In's 2 kinds (6 O at a mean 2.19 Å in the crystal). HSE06's, DD-r²SCAN's, HISS's and r²SCAN's rest on an extended curve.", "HSE06": 0.02, "HISS": 0.08, "r²SCAN": 0.0}, {"member": "Sn_Ga–v_In", "note": "It lies on site 2 of In's 2 kinds (6 O at a mean 2.19 Å in the crystal). Its own record has further notes. HSE06's, DD-r²SCAN's, HISS's and r²SCAN's rest on an extended curve.", "HSE06": 0.01, "HISS": 0.07, "r²SCAN": 0.01}, {"member": "Sn_In–v_In", "note": "It lies on site 1 of In's 2 kinds (6 O at a mean 2.19 Å in the crystal) and site 2 of In's 2 kinds (6 O at a mean 2.19 Å in the crystal). HSE06's, DD-r²SCAN's, HISS's and r²SCAN's rest on an extended curve.", "HSE06": 0.01, "HISS": 0.07, "r²SCAN": 0.0}, {"member": "Hf_In–v_In", "note": "It lies on site 1 of In's 2 kinds (6 O at a mean 2.19 Å in the crystal) and site 2 of In's 2 kinds (6 O at a mean 2.19 Å in the crystal). HSE06's, DD-r²SCAN's, HISS's and r²SCAN's rest on an extended curve.", "HSE06": 0.01, "HISS": 0.07, "r²SCAN": 0.0}]}]}